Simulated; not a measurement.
{"formula": "Cu2ZnSnS4", "space_group": "I-4", "property": "surface energy and band edges", "of": {"face": "(2 1 3)", "terminations": ["half a plane of Zn, with S at 0.15 Å beneath it as cut", "half a plane of Zn, with S at 0.22 Å beneath it as cut"]}, "method": {"name": "r²SCAN on a slab", "program": "dft"}, "notes": ["The cut leaves half of one plane on each side, and a face that ends in a whole plane can have very different values.", "The cut breaks 6.3 Cu–S (2.30 Å), 3.8 Zn–S (2.34 Å) and 1.3 Sn–S (2.44 Å) bonds per nm², for the two new faces together.", "The slab's two sides differ, so its energy and stress are their means, and any pair of numbers is in the order of the terminations.", "The slab is bare and stoichiometric. A learned potential (PET-OMat) chose its cut.", "The values leave out spin–orbit coupling.", "The remaining notes are on the crystal's structure and ground state.", "r²SCAN puts Cu's and Ag's filled d levels too high, so such a compound's gap is typically 0.6 to 1.1 eV too narrow, and can close."], "caution": "Some of these results are doubtful; see the notes after them.", "structure": {"cell": {"a": 5.414, "c": 10.821}, "sites": [["Cu", "2a", 0, 0, 0], ["Cu", "2c", 0, 0.5, 0.25], ["Zn", "2b", 0, 0, 0.5], ["Sn", "2d", 0, 0.5, 0.75], ["S", "8g", 0.2423, 0.2642, 0.3791]], "relaxed_in": "r²SCAN", "starting_structure": "a measured one from the Crystallography Open Database", "slab": {"atoms": 144, "thickness_A": 18.1, "surface_cell": {"a": 12.11, "b": 13.26, "gamma": 100.5}}}, "values": {"mean_surface_energy_J_per_m2": null, "ionisation_energy_eV": null, "electron_affinity_eV": null}, "ground_state": {"method": "r²SCAN", "program": "dft", "energy_above_hull_meV_per_atom": 2, "magnetic_order": "none"}, "notes_on_the_results": {"notes": ["As cut, the slab has an electric field inside, from a polar cut or from charge that passes between its sides, and it wasn't relaxed. Another termination of this face needn't have one. Such a field tilts a slab's levels, and makes its energy depend on its thickness. So its figures are unreliable, and none is given as a value."], "on_the_method": {"known_error": "None applies, since it gives no value."}}, "run_times": {"this_property": ["The learned potential PET-OMat, first guess at the structure, which DFT may not use (8 atoms): 7 s on 4 vCPUs (Intel Xeon).", "The learned potential PET-OMat, screening and relaxations of candidate slabs, 5 runs (at most 128 atoms): from 54 s (1 face) to 5.8 min (14 faces) on 16 vCPUs (AMD EPYC), summing to 13 min.", "r²SCAN single point, 26 runs: from 14 s (16 atoms, 105 k-points) to 52 min (144 atoms, 9 k-points, cell with vacuum) on 16 vCPUs, summing to 2.8 h.", "r²SCAN single point, 5 runs (8 atoms): from 12 s (225 k-points) to 29 s (255 k-points) on 4 vCPUs (AMD EPYC), summing to 97 s.", "r²SCAN single point, 2 runs (cell with vacuum): 12 min (80 atoms, 54 k-points) and 99 min (144 atoms, 25 k-points) on 32 vCPUs (AMD EPYC).", "r²SCAN relaxation in a fixed cell, 3 runs (cell with vacuum): from 1.8 min (24 atoms, 16 k-points, 4 steps) to 6.7 min (40 atoms, 36 k-points, 3 steps) on 16 vCPUs, summing to 11 min.", "HSE06 single point with band energies (8 atoms, 5×5×5 k-mesh, bands at 1 k-point): 51 s on 16 vCPUs (Intel Xeon).", "r²SCAN single point with band energies, 2 runs (8 atoms, bands at 1 k-point): 5 s (5×5×5 k-mesh) and 5 s (128 k-points) on 4 vCPUs (AMD EPYC).", "HSE06 single point (24 atoms, 16 k-points, cell with vacuum): 22 min on 16 vCPUs (Intel Xeon).", "Together these used 117 vCPU-hours.", "These runs were for 8 cuts of its faces together."]}}